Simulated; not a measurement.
{"formula": "Sr5Ga6", "space_group": "Cmmm", "property": "plasma frequency and Fermi velocity", "method": {"name": "r²SCAN", "program": "The DFT code and BoltzTraP2 26.3.1", "known_error": "In our tests on 28 metals, its plasma frequencies missed the measured ones by 13% in the median and were mostly too high, most of all in the magnets Fe and FeSn, at 1.7 and 2.6 times the measured."}, "notes": ["BoltzTraP2 interpolated the bands from 390 irreducible k-points. The sums over the Fermi surface are at 300 K, without spin–orbit coupling. The plasma frequency is Drude's, unscreened. All electrons are taken to have one mean free path λ, which isn't calculated. Correlations that make electrons heavier are left out."], "caution": "The crystal's structure or ground state is in some doubt; see the notes after the results.", "structure": {"cell": {"a": 4.366, "b": 31.301, "c": 4.792}, "sites": [["Sr", "2a", 0, 0, 0], ["Sr", "4i", 0, 0.3869, 0], ["Sr", "4j", 0, 0.1962, 0.5], ["Ga", "4i", 0, 0.2714, 0], ["Ga", "4j", 0, 0.0825, 0.5], ["Ga", "4j", 0, 0.4601, 0.5]], "relaxed_in": "r²SCAN", "starting_structure": "a calculated one from the Alexandria database"}, "values": {"plasma_frequency_eV": 2.48, "rms_fermi_velocity_1e5_m_per_s": 3.19, "resistivity_times_mean_free_path_1e-16_ohm_m2": 27.2, "lowest_plasma_frequency_eV": 1.4, "highest_plasma_frequency_eV": 3.15, "resistivity_times_mean_free_path_along_best_axis_1e-16_ohm_m2": 16.7, "resistivity_times_mean_free_path_along_worst_axis_1e-16_ohm_m2": 80.1}, "ground_state": {"method": "r²SCAN", "program": "dft", "energy_above_hull_meV_per_atom": 18, "magnetic_order": "none"}, "notes_on_the_results": {"notes": ["The plasma frequency is 3.15 eV along a, 2.57 along c and 1.40 along b, with a root mean square of 2.48. On their own k-mesh, these sums have 0.69 states per eV and atom at the Fermi level.", "The resistivity times λ is 16.7 × 10⁻¹⁶ Ω m² along a, 26.4 along c and 80.1 along b, with a harmonic mean of 27.2.", "The remaining notes are on the crystal's structure and ground state.", "Learned potentials relaxed some other structures of this formula and put them higher, and DFT didn't calculate them, so one may still be lower."]}, "run_times": {"this_property": ["r²SCAN single point with band energies, 5 runs (11 atoms, 140 k-points): from 10 s (bands at 128 k-points) to 21 s (bands at 320 k-points) on 16 vCPUs (AMD EPYC), summing to 75 s.", "BoltzTraP2, band interpolation and Boltzmann transport, 3 runs (11 atoms): from 3 s (9 bands, 79 irreducible k-points) to 3 s (8 bands, 390 irreducible k-points) on 4 vCPUs (AMD EPYC), summing to 9 s.", "Together these used 21 vCPU-minutes."]}}